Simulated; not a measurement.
{"formula": "Rb2SnTeS2", "space_group": "C2/m", "property": "orbital make-up of the electronic states", "method": {"name": "r²SCAN+rVV10, with Löwdin's projections of the states", "program": "our DFT code", "known_error": "In our tests on 61 crystals, our DFT code and VASP agreed within 0.05 eV on a centre and 1 point on a share nine times in ten, but another choice of orbitals often changes a share by 10 to 60% of itself, and typically moves a centre by 0.1 eV, or by 0.3 for an early metal's d and 0.7 for a metal's p."}, "notes": ["Our DFT code projects the states on free atoms' orbitals, made orthogonal by Löwdin's method, and our own script averages over energy, so counts and shares are approximate.", "A shell's centre is the mean energy of the middle 80% of its filled states, over all its element's atoms, and its marks are the means around their 10% and 90% points. Its count includes its share of the bonds, so a formally empty shell has one too.", "Energies are from the valence-band top, and states are counted down to −17 eV. A shell may have gaps between its marks, so its centre is a mean and needn't be a level. Weight in a distant band can pull a mark far out, and the centre too.", "The shares of the highest filled and the lowest empty state are means over any states that are degenerate with them. Those within 0.3 eV can differ, since a flatter band nearby can outweigh that state.", "The rest of the states lies in shells that aren't named, such as most elements' outer s, or in no orbital, as between the atoms. Most metals' empty p shells aren't projected on, so their neighbours' counts and shares take in part of that weight.", "These states are calculated without spin–orbit coupling, which would split Rb 4p, Sn 5p and Te 5p.", "The remaining notes are on the crystal's structure and ground state.", "The gap in r²SCAN+rVV10 is typically 20 to 30% too narrow, by our tests."], "structure": {"cell": {"a": 14.165, "b": 7.183, "c": 10.35, "beta": 126.28}, "sites": [["Rb", "4i", 0.0734, 0, 0.3634], ["Rb", "4i", 0.2732, 0, 0.1436], ["Sn", "4i", 0.377, 0, 0.8097], ["Te", "4i", 0.3973, 0, 0.5682], ["S", "4g", 0, 0.2453, 0], ["S", "4i", 0.1963, 0, 0.7701]], "relaxed_in": "r²SCAN+rVV10", "starting_structure": "a calculated one from the Open Quantum Materials Database"}, "values": {"filled_shells": {"Rb 4p": {"electrons_per_atom": 6.0, "centre_eV": -10.54, "lower_mark_eV": -10.8, "upper_mark_eV": -10.3}, "Sn 5s": {"electrons_per_atom": 1.2, "centre_eV": -7.98, "lower_mark_eV": -13.3, "upper_mark_eV": -5.5}, "Sn 5p": {"electrons_per_atom": 2.1, "centre_eV": null, "lower_mark_eV": null, "upper_mark_eV": -2.1}, "Te 5s": {"electrons_per_atom": 1.8, "centre_eV": -9.73, "lower_mark_eV": -10.8, "upper_mark_eV": -6.3}, "Te 5p": {"electrons_per_atom": 4.8, "centre_eV": -0.93, "lower_mark_eV": -3.2, "upper_mark_eV": -0.3}, "S 3p": {"electrons_per_atom": 4.9, "centre_eV": -1.93, "lower_mark_eV": -4.6, "upper_mark_eV": -0.8}}, "shares_within_0.3_eV_of_the_valence_band_top_percent": {"Te 5p": 85, "S 3p": 10, "Sn 5p": 1, "the rest": 3}, "shares_within_0.3_eV_of_the_conduction_band_bottom_percent": {"Sn 5s": 32, "S 3p": 29, "Te 5p": 20, "Sn 5p": 3, "Te 5s": 2, "the rest": 14}, "shares_of_the_highest_filled_state_percent": {"Te 5p": 91, "S 3p": 7, "Sn 5p": 1, "the rest": 2}, "shares_of_the_lowest_empty_state_percent": {"Sn 5s": 22, "S 3p": 20, "Te 5p": 18, "Te 5s": 6, "the rest": 33}}, "ground_state": {"method": "r²SCAN+rVV10", "program": "our DFT code", "energy_above_hull_meV_per_atom": 5, "magnetic_order": "none"}, "notes_on_the_results": {"notes": ["Part of Sn 5p lies far down, among the s bands, which pull its lower mark down to −12.2 eV, and can pull its centre too, which comes out at −5.08 eV, so neither is given as a value.", "The highest energy at which Rb 4p holds most of the states is −10.30 eV, and the next band begins 0.20 eV above that.", "The remaining notes are on the crystal's structure and ground state.", "The crystal's relaxation began in space group P-1 with 12 atoms in the primitive cell, and ended within 0.03 Å of the higher symmetry of space group C2/m."]}, "run_times": {"this_property": ["Our DFT code, r²SCAN+rVV10 single point with density of states (12 atoms, 60 k-points, 560-point k-mesh for the density of states): 60 s on 16 vCPUs (AMD EPYC)."]}}